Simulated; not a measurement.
{"formula": "Li3Ag2NpS6", "space_group": "C2/m", "property": "Bader charges", "method": {"name": "r²SCAN, with Bader's analysis of the density", "program": "our DFT code", "known_error": "In our tests on over 100 crystals, our DFT code's and VASP's mean charges of an element differed by 0.01 e in the median, and by about 0.3 e at most, in perchlorates, where our DFT code's match a calculation with all the electrons."}, "notes": ["A Bader charge is not an oxidation state: in a salt it's usually smaller, and in an alloy it also counts how the atoms share the space.", "Our own script averages the atoms' charges, and gives any maximum of the density on a bond between two like atoms of a non-metal or metalloid to those atoms.", "Electrons between the atoms, as in an electride, count as an atom's unless the density has a maximum there.", "The values leave out spin–orbit coupling.", "The remaining notes are on the crystal's structure and ground state.", "A partly filled 5f shell has several states in r²SCAN, and a calculation can end in one that is up to 0.1 eV per atom above the lowest, with another gap and another ranking of the magnetic orders.", "The ground state's moments on neptunium are the spins alone, without the orbital moments that spin–orbit coupling brings. The real moments on neptunium, and their order, may be quite different, or they may vanish.", "r²SCAN puts the filled 5f levels of neptunium too high and the empty ones too low, which can close a gap.", "r²SCAN can give a metal moments that are too large, or that the real one lacks, and can choose the wrong order."], "structure": {"cell": {"a": 6.674, "b": 10.83, "c": 6.676, "beta": 112.57}, "sites": [["Li", "2a", 0, 0, 0], ["Li", "4g", 0, 0.3398, 0], ["Ag", "4h", 0, 0.177, 0.5], ["Np", "2d", 0, 0.5, 0.5], ["S", "4i", 0.2509, 0, 0.722], ["S", "8j", 0.2311, 0.3386, 0.767]], "relaxed_in": "r²SCAN", "starting_structure": "a calculated one from the Alexandria database"}, "values": {"mean_charges_e": {"Li": 0.9, "Ag": 0.55, "Np": 2.02, "S": -0.97}, "mean_basin_volumes_Å3": {"Li": 3.7, "Ag": 17.4, "Np": 17.1, "S": 26.6}}, "ground_state": {"method": "r²SCAN", "program": "our DFT code", "energy_above_hull_meV_per_atom": 84, "magnetic_order": "antiferromagnetic"}, "run_times": {"this_property": ["Our DFT code, r²SCAN single point with Bader charges (24 atoms, 256 k-points, spin-polarised): 2.5 min on 16 vCPUs (Intel Xeon)."]}}